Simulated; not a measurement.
{"series": "ZrO2 with 2 Y on cation sites and 1 anion vacancy, in a cell of 32 formula units, stress-free", "what_changes": "the dopants' arrangement", "about": "These values are gathered from the members' own records, and the series may have further members that aren't given here. A pair of members is compared in the methods that have both. The methods disagree on it if two put it in opposite orders, each by more than any stated margin, and it's otherwise too close to tell if one is within that margin. Signs are counted likewise. A percentage is null where the mean size is within the margin. Agreement between methods doesn't show that they're right.", "quantities": [{"quantity": "the monoclinic (P2₁/c) phase's energy over the polar phase's, in meV per formula unit", "methods_and_checks": ["DFT, from structures that the learned potential PET-MAD proposed. Each semilocal functional has its own relaxations, and any other method is a single point on those of r²SCAN+rVV10. The nearest checks against measurements follow, for r²SCAN+rVV10. The tetragonal phase's energy over the monoclinic's at 0 K, against the heats of that change in hot HfO2 and ZrO2: 28% too high on 2 values (mark 30%); the change is 98% off. This missed our marks. Whether the dopants with which one lab found a high remanent polarisation (Y, La, Sr, Ba, Nd, Sm and Er) favour polar over monoclinic HfO2, at 6.25%, more than those with a low one (Al, Ga, In, Mg, Co and Ni): 42 of 42 pairs go the right way. This met our marks. The order within either group wasn't tested. Which way HfO2's phases move with more Y, Sr, Ba, Mg or Ce, against experiment: 5 of 6 go the right way. This met our marks. The wrong one is Mg's."], "members": [{"member": "in quasi-random arrangement 1", "r²SCAN+rVV10": -25.3, "r²SCAN": -42.3, "PBEsol": -43.8, "LDA": -29.2, "HSE06": -56.9}, {"member": "in quasi-random arrangement 2", "r²SCAN+rVV10": -27.4, "r²SCAN": -43.8, "PBEsol": -46.1, "LDA": -31.3, "HSE06": -57.5}, {"member": "in quasi-random arrangement 3", "r²SCAN+rVV10": -25.7, "r²SCAN": -41.5, "PBEsol": -43.4, "LDA": -29.6, "HSE06": -54.2}, {"member": "filling adjacent cation planes in turn, normal to the polar phase's b axis", "r²SCAN+rVV10": -27.5, "r²SCAN": -43.2, "PBEsol": -45.4, "LDA": -32.3, "HSE06": -55.5}, {"member": "filling adjacent cation planes in turn, normal to the polar phase's c axis", "r²SCAN+rVV10": -25.5, "r²SCAN": -41.8, "PBEsol": -44.5, "LDA": -29.6, "HSE06": -54.9}], "agreement": {"margin": 2.0, "all methods": {"on_each_member's_sign": {"agree": 5, "disagree": 0}, "on_each_pair's_order": {"agree": 0, "disagree": 0, "too_close_to_tell": 10}}, "r²SCAN against r²SCAN+rVV10": {"on_each_member's_sign": {"agree": 5, "disagree": 0}, "on_each_pair's_order": {"agree": 0, "disagree": 0, "too_close_to_tell": 10}, "mean_difference": -16.2, "mean_absolute_difference_as_percent_of_the_mean_size": 61.8, "mean_absolute_difference_in_changes_between_members_as_percent_of_their_mean_size": null}, "PBEsol against r²SCAN+rVV10": {"on_each_member's_sign": {"agree": 5, "disagree": 0}, "on_each_pair's_order": {"agree": 1, "disagree": 0, "too_close_to_tell": 9}, "mean_difference": -18.4, "mean_absolute_difference_as_percent_of_the_mean_size": 69.9, "mean_absolute_difference_in_changes_between_members_as_percent_of_their_mean_size": null}, "LDA against r²SCAN+rVV10": {"on_each_member's_sign": {"agree": 5, "disagree": 0}, "on_each_pair's_order": {"agree": 2, "disagree": 0, "too_close_to_tell": 8}, "mean_difference": -4.12, "mean_absolute_difference_as_percent_of_the_mean_size": 15.7, "mean_absolute_difference_in_changes_between_members_as_percent_of_their_mean_size": null}, "HSE06 against r²SCAN+rVV10": {"on_each_member's_sign": {"agree": 5, "disagree": 0}, "on_each_pair's_order": {"agree": 0, "disagree": 0, "too_close_to_tell": 10}, "mean_difference": -29.5, "mean_absolute_difference_as_percent_of_the_mean_size": 112.3, "mean_absolute_difference_in_changes_between_members_as_percent_of_their_mean_size": null}}}, {"quantity": "the tetragonal (P4₂/nmc) phase's energy over the polar phase's, in meV per formula unit", "methods_and_checks": ["DFT, from structures that the learned potential PET-MAD proposed. Each semilocal functional has its own relaxations, and any other method is a single point on those of r²SCAN+rVV10. The nearest checks against measurements follow, for r²SCAN+rVV10. The tetragonal phase's energy over the monoclinic's at 0 K, against the heats of that change in hot HfO2 and ZrO2: 28% too high on 2 values (mark 30%); the change is 98% off. This missed our marks. Whether the dopants with which one lab found a high remanent polarisation (Y, La, Sr, Ba, Nd, Sm and Er) favour polar over monoclinic HfO2, at 6.25%, more than those with a low one (Al, Ga, In, Mg, Co and Ni): 42 of 42 pairs go the right way. This met our marks. The order within either group wasn't tested. Which way HfO2's phases move with more Y, Sr, Ba, Mg or Ce, against experiment: 5 of 6 go the right way. This met our marks. The wrong one is Mg's."], "members": [{"member": "in quasi-random arrangement 1", "r²SCAN+rVV10": -2.8, "r²SCAN": 3.9, "PBEsol": -2.4, "LDA": -22.9, "HSE06": 4.4}, {"member": "in quasi-random arrangement 2", "r²SCAN+rVV10": -6.2, "r²SCAN": 0.5, "PBEsol": -5.5, "LDA": -25.0, "HSE06": 1.5}, {"member": "in quasi-random arrangement 3", "r²SCAN+rVV10": -4.7, "r²SCAN": 2.6, "PBEsol": -3.9, "LDA": -25.1, "HSE06": 3.6}, {"member": "filling adjacent cation planes in turn, normal to the polar phase's b axis", "r²SCAN+rVV10": 3.7, "r²SCAN": 9.9, "PBEsol": 3.3, "LDA": -16.4, "HSE06": 10.7}, {"member": "filling adjacent cation planes in turn, normal to the polar phase's c axis", "r²SCAN+rVV10": -2.7, "r²SCAN": 3.6, "PBEsol": -2.5, "LDA": -21.0, "HSE06": 4.8}], "agreement": {"margin": 2.0, "all methods": {"on_each_member's_sign": {"agree": 0, "disagree": 4, "too_close_to_tell": 1}, "on_each_pair's_order": {"agree": 6, "disagree": 0, "too_close_to_tell": 4}}, "r²SCAN against r²SCAN+rVV10": {"on_each_member's_sign": {"agree": 1, "disagree": 3, "too_close_to_tell": 1}, "on_each_pair's_order": {"agree": 6, "disagree": 0, "too_close_to_tell": 4}, "mean_difference": 6.64, "mean_absolute_difference_as_percent_of_the_mean_size": 165.2, "mean_absolute_difference_in_changes_between_members_as_percent_of_their_mean_size": 11.9}, "PBEsol against r²SCAN+rVV10": {"on_each_member's_sign": {"agree": 5, "disagree": 0}, "on_each_pair's_order": {"agree": 6, "disagree": 0, "too_close_to_tell": 4}, "mean_difference": 0.34, "mean_absolute_difference_as_percent_of_the_mean_size": 12.4, "mean_absolute_difference_in_changes_between_members_as_percent_of_their_mean_size": 13.3}, "LDA against r²SCAN+rVV10": {"on_each_member's_sign": {"agree": 4, "disagree": 1}, "on_each_pair's_order": {"agree": 6, "disagree": 0, "too_close_to_tell": 4}, "mean_difference": -19.5, "mean_absolute_difference_as_percent_of_the_mean_size": 486.1, "mean_absolute_difference_in_changes_between_members_as_percent_of_their_mean_size": 25.2}, "HSE06 against r²SCAN+rVV10": {"on_each_member's_sign": {"agree": 1, "disagree": 3, "too_close_to_tell": 1}, "on_each_pair's_order": {"agree": 6, "disagree": 0, "too_close_to_tell": 4}, "mean_difference": 7.54, "mean_absolute_difference_as_percent_of_the_mean_size": 187.6, "mean_absolute_difference_in_changes_between_members_as_percent_of_their_mean_size": 14.2}}}, {"quantity": "the polar phase's gap, in eV", "methods_and_checks": ["DFT, from structures that the learned potential PET-MAD proposed. Each semilocal functional has its own relaxations, and any other method is a single point on those of r²SCAN+rVV10. The gap counts a defect's level. The nearest checks against measurements follow. The HSE06 gap, against a film of Hf0.5Zr0.5O2: 6% too high on 1 value (mark 10%). This met our marks."], "members": [{"member": "in quasi-random arrangement 1", "r²SCAN+rVV10": 3.73, "r²SCAN": 3.81, "PBEsol": 3.34, "LDA": 3.31, "HSE06": 4.83}, {"member": "in quasi-random arrangement 2", "r²SCAN+rVV10": 4.07, "r²SCAN": 4.1, "PBEsol": 3.61, "LDA": 3.61, "HSE06": 5.18}, {"member": "in quasi-random arrangement 3", "r²SCAN+rVV10": 3.93, "r²SCAN": 3.99, "PBEsol": 3.51, "LDA": 3.49, "HSE06": 5.03}, {"member": "filling adjacent cation planes in turn, normal to the polar phase's b axis", "r²SCAN+rVV10": 3.78, "r²SCAN": 3.86, "PBEsol": 3.37, "LDA": 3.34, "HSE06": 4.88}, {"member": "filling adjacent cation planes in turn, normal to the polar phase's c axis", "r²SCAN+rVV10": 4.05, "r²SCAN": 4.07, "PBEsol": 3.59, "LDA": 3.64, "HSE06": 5.16}], "agreement": {"margin": 0.03, "all methods": {"on_each_member's_sign": {"agree": 5, "disagree": 0}, "on_each_pair's_order": {"agree": 8, "disagree": 0, "too_close_to_tell": 2}}, "r²SCAN against r²SCAN+rVV10": {"on_each_member's_sign": {"agree": 5, "disagree": 0}, "on_each_pair's_order": {"agree": 9, "disagree": 0, "too_close_to_tell": 1}, "mean_difference": 0.054, "mean_absolute_difference_as_percent_of_the_mean_size": 1.4, "mean_absolute_difference_in_changes_between_members_as_percent_of_their_mean_size": 17.9}, "PBEsol against r²SCAN+rVV10": {"on_each_member's_sign": {"agree": 5, "disagree": 0}, "on_each_pair's_order": {"agree": 8, "disagree": 0, "too_close_to_tell": 2}, "mean_difference": -0.428, "mean_absolute_difference_as_percent_of_the_mean_size": 10.9, "mean_absolute_difference_in_changes_between_members_as_percent_of_their_mean_size": 20.0}, "LDA against r²SCAN+rVV10": {"on_each_member's_sign": {"agree": 5, "disagree": 0}, "on_each_pair's_order": {"agree": 8, "disagree": 0, "too_close_to_tell": 2}, "mean_difference": -0.434, "mean_absolute_difference_as_percent_of_the_mean_size": 11.1, "mean_absolute_difference_in_changes_between_members_as_percent_of_their_mean_size": 12.6}, "HSE06 against r²SCAN+rVV10": {"on_each_member's_sign": {"agree": 5, "disagree": 0}, "on_each_pair's_order": {"agree": 9, "disagree": 0, "too_close_to_tell": 1}, "mean_difference": 1.1, "mean_absolute_difference_as_percent_of_the_mean_size": 28.2, "mean_absolute_difference_in_changes_between_members_as_percent_of_their_mean_size": 3.2}}}, {"quantity": "the barrier to uniform reversal by the tetragonal structure, in meV per formula unit", "methods_and_checks": ["DFT, from structures that the learned potential PET-MAD proposed. Each semilocal functional has its own relaxations, and any other method is a single point on those of r²SCAN+rVV10. A barrier is its top over the starting state, so it leaves out the larger climb from any lower structure on the way. Barriers have no measured values. The nearest checks against measurements follow, for r²SCAN+rVV10. The steepest slope of a uniform reversal's energy against its polarisation, on the route where it's least, against the coercive fields along c of (111) HfO2 films with Ce, Y or Zr: 7.7 times as large on 5 values (mark 50%). This missed our marks. Films switch by nuclei and moving walls."], "members": [{"member": "in quasi-random arrangement 1", "r²SCAN+rVV10": 30.8, "r²SCAN": 30.8, "PBEsol": 30.2, "LDA": 26.2, "HSE06": 30.5}, {"member": "in quasi-random arrangement 2", "r²SCAN+rVV10": 19.6, "r²SCAN": 20.2, "PBEsol": 19.2, "LDA": 15.1, "HSE06": 20.0}, {"member": "in quasi-random arrangement 3", "r²SCAN+rVV10": 24.8, "r²SCAN": 24.6, "PBEsol": 25.0, "LDA": 21.7, "HSE06": 24.6}, {"member": "filling adjacent cation planes in turn, normal to the polar phase's b axis", "r²SCAN+rVV10": 25.4, "r²SCAN": 25.2, "PBEsol": 24.8, "LDA": 20.8, "HSE06": 24.8}, {"member": "filling adjacent cation planes in turn, normal to the polar phase's c axis", "r²SCAN+rVV10": 20.6, "r²SCAN": 20.4, "PBEsol": 20.6, "LDA": 18.3, "HSE06": 20.6}], "agreement": {"margin": 2.0, "all methods": {"on_each_member's_sign": {"agree": 5, "disagree": 0}, "on_each_pair's_order": {"agree": 8, "disagree": 0, "too_close_to_tell": 2}}, "r²SCAN against r²SCAN+rVV10": {"on_each_member's_sign": {"agree": 5, "disagree": 0}, "on_each_pair's_order": {"agree": 8, "disagree": 0, "too_close_to_tell": 2}, "mean_difference": 0.0, "mean_absolute_difference_as_percent_of_the_mean_size": 1.0, "mean_absolute_difference_in_changes_between_members_as_percent_of_their_mean_size": 6.6}, "PBEsol against r²SCAN+rVV10": {"on_each_member's_sign": {"agree": 5, "disagree": 0}, "on_each_pair's_order": {"agree": 8, "disagree": 0, "too_close_to_tell": 2}, "mean_difference": -0.28, "mean_absolute_difference_as_percent_of_the_mean_size": 1.5, "mean_absolute_difference_in_changes_between_members_as_percent_of_their_mean_size": 8.1}, "LDA against r²SCAN+rVV10": {"on_each_member's_sign": {"agree": 5, "disagree": 0}, "on_each_pair's_order": {"agree": 8, "disagree": 0, "too_close_to_tell": 2}, "mean_difference": -3.82, "mean_absolute_difference_as_percent_of_the_mean_size": 15.8, "mean_absolute_difference_in_changes_between_members_as_percent_of_their_mean_size": 22.4}, "HSE06 against r²SCAN+rVV10": {"on_each_member's_sign": {"agree": 5, "disagree": 0}, "on_each_pair's_order": {"agree": 8, "disagree": 0, "too_close_to_tell": 2}, "mean_difference": -0.14, "mean_absolute_difference_as_percent_of_the_mean_size": 1.2, "mean_absolute_difference_in_changes_between_members_as_percent_of_their_mean_size": 8.5}}}, {"quantity": "the barrier to uniform reversal across the cation planes, in meV per formula unit", "methods_and_checks": ["DFT, from structures that the learned potential PET-MAD proposed. Each semilocal functional has its own relaxations, and any other method is a single point on those of r²SCAN+rVV10. A barrier is its top over the starting state, so it leaves out the larger climb from any lower structure on the way. Barriers have no measured values. The nearest checks against measurements follow, for r²SCAN+rVV10. The steepest slope of a uniform reversal's energy against its polarisation, on the route where it's least, against the coercive fields along c of (111) HfO2 films with Ce, Y or Zr: 7.7 times as large on 5 values (mark 50%). This missed our marks. Films switch by nuclei and moving walls."], "members": [{"member": "in quasi-random arrangement 1", "r²SCAN+rVV10": 132.9, "r²SCAN": 144.4, "PBEsol": 136.3, "LDA": 134.1, "HSE06": 164.5}, {"member": "in quasi-random arrangement 2", "r²SCAN+rVV10": 140.4, "r²SCAN": 148.9, "PBEsol": 141.5, "LDA": 143.9, "HSE06": 165.5}, {"member": "in quasi-random arrangement 3", "r²SCAN+rVV10": 149.7, "r²SCAN": 160.1, "PBEsol": 150.8, "LDA": 149.8, "HSE06": 179.2}, {"member": "filling adjacent cation planes in turn, normal to the polar phase's b axis", "r²SCAN+rVV10": 133.1, "r²SCAN": 144.7, "PBEsol": 137.1, "LDA": 133.7, "HSE06": 166.0}, {"member": "filling adjacent cation planes in turn, normal to the polar phase's c axis", "r²SCAN+rVV10": 141.4, "r²SCAN": 153.2, "PBEsol": 144.8, "LDA": 143.9, "HSE06": 175.0}], "agreement": {"margin": 2.0, "all methods": {"on_each_member's_sign": {"agree": 5, "disagree": 0}, "on_each_pair's_order": {"agree": 6, "disagree": 0, "too_close_to_tell": 4}}, "r²SCAN against r²SCAN+rVV10": {"on_each_member's_sign": {"agree": 5, "disagree": 0}, "on_each_pair's_order": {"agree": 8, "disagree": 0, "too_close_to_tell": 2}, "mean_difference": 10.8, "mean_absolute_difference_as_percent_of_the_mean_size": 7.7, "mean_absolute_difference_in_changes_between_members_as_percent_of_their_mean_size": 18.6}, "PBEsol against r²SCAN+rVV10": {"on_each_member's_sign": {"agree": 5, "disagree": 0}, "on_each_pair's_order": {"agree": 8, "disagree": 0, "too_close_to_tell": 2}, "mean_difference": 2.6, "mean_absolute_difference_as_percent_of_the_mean_size": 1.9, "mean_absolute_difference_in_changes_between_members_as_percent_of_their_mean_size": 19.3}, "LDA against r²SCAN+rVV10": {"on_each_member's_sign": {"agree": 5, "disagree": 0}, "on_each_pair's_order": {"agree": 8, "disagree": 0, "too_close_to_tell": 2}, "mean_difference": 1.58, "mean_absolute_difference_as_percent_of_the_mean_size": 1.1, "mean_absolute_difference_in_changes_between_members_as_percent_of_their_mean_size": 20.8}, "HSE06 against r²SCAN+rVV10": {"on_each_member's_sign": {"agree": 5, "disagree": 0}, "on_each_pair's_order": {"agree": 6, "disagree": 0, "too_close_to_tell": 4}, "mean_difference": 30.5, "mean_absolute_difference_as_percent_of_the_mean_size": 21.9, "mean_absolute_difference_in_changes_between_members_as_percent_of_their_mean_size": 48.7}}}, {"quantity": "the barrier on the lowest free path found, in meV per formula unit", "methods_and_checks": ["DFT, from structures that the learned potential PET-MAD proposed. Each semilocal functional has its own relaxations, and any other method is a single point on those of r²SCAN+rVV10. A barrier is its top over the starting state, so it leaves out the larger climb from any lower structure on the way. On a free path the rows of atoms needn't reverse in step, so its barrier depends on the cell's size. The main method is r²SCAN+rVV10. The other methods have only the saddle that is highest in the main one. Barriers have no measured values. The nearest checks against measurements follow, for r²SCAN+rVV10. The steepest slope of a uniform reversal's energy against its polarisation, on the route where it's least, against the coercive fields along c of (111) HfO2 films with Ce, Y or Zr: 7.7 times as large on 5 values (mark 50%). This missed our marks. Films switch by nuclei and moving walls."], "members": [{"member": "in quasi-random arrangement 1", "r²SCAN+rVV10": 27.5, "r²SCAN": 27.8, "PBEsol": 26.8, "LDA": 22.5, "HSE06": 27.3}, {"member": "in quasi-random arrangement 2", "r²SCAN+rVV10": 17.6, "r²SCAN": 18.8, "PBEsol": 17.4, "LDA": 11.4, "HSE06": 19.0}, {"member": "in quasi-random arrangement 3", "r²SCAN+rVV10": 15.5, "r²SCAN": 16.6, "PBEsol": 15.9, "LDA": 10.7, "HSE06": 16.2}, {"member": "filling adjacent cation planes in turn, normal to the polar phase's b axis", "r²SCAN+rVV10": 20.8, "r²SCAN": 21.6, "PBEsol": 20.1, "LDA": 13.8, "HSE06": 21.0}, {"member": "filling adjacent cation planes in turn, normal to the polar phase's c axis", "r²SCAN+rVV10": 15.2, "r²SCAN": 16.2, "PBEsol": 15.2, "LDA": 12.2, "HSE06": 16.8}], "agreement": {"margin": 2.0, "all methods": {"on_each_member's_sign": {"agree": 5, "disagree": 0}, "on_each_pair's_order": {"agree": 5, "disagree": 0, "too_close_to_tell": 5}}, "r²SCAN against r²SCAN+rVV10": {"on_each_member's_sign": {"agree": 5, "disagree": 0}, "on_each_pair's_order": {"agree": 9, "disagree": 0, "too_close_to_tell": 1}, "mean_difference": 0.88, "mean_absolute_difference_as_percent_of_the_mean_size": 4.6, "mean_absolute_difference_in_changes_between_members_as_percent_of_their_mean_size": 7.0}, "PBEsol against r²SCAN+rVV10": {"on_each_member's_sign": {"agree": 5, "disagree": 0}, "on_each_pair's_order": {"agree": 8, "disagree": 0, "too_close_to_tell": 2}, "mean_difference": -0.24, "mean_absolute_difference_as_percent_of_the_mean_size": 2.1, "mean_absolute_difference_in_changes_between_members_as_percent_of_their_mean_size": 9.7}, "LDA against r²SCAN+rVV10": {"on_each_member's_sign": {"agree": 5, "disagree": 0}, "on_each_pair's_order": {"agree": 6, "disagree": 0, "too_close_to_tell": 4}, "mean_difference": -5.2, "mean_absolute_difference_as_percent_of_the_mean_size": 26.9, "mean_absolute_difference_in_changes_between_members_as_percent_of_their_mean_size": 31.4}, "HSE06 against r²SCAN+rVV10": {"on_each_member's_sign": {"agree": 5, "disagree": 0}, "on_each_pair's_order": {"agree": 8, "disagree": 0, "too_close_to_tell": 2}, "mean_difference": 0.74, "mean_absolute_difference_as_percent_of_the_mean_size": 4.2, "mean_absolute_difference_in_changes_between_members_as_percent_of_their_mean_size": 16.1}}}, {"quantity": "the polarisation that reverses by the tetragonal structure, in μC/cm²", "methods_and_checks": ["DFT, from structures that the learned potential PET-MAD proposed. Each semilocal functional has its own relaxations, and any other method is a single point on those of r²SCAN+rVV10. The nearest checks against measurements follow, for r²SCAN+rVV10. The polarisation by the tetragonal route, against spontaneous ones inferred from Y-doped HfO2 films: 12% off on 3 values (mark 20%). This met our marks. That polarisation, against √3 times the remanent one of (111) HfO2 films with Ce, Y or Zr: 2.1 times as large on 5 values (mark 20%); the changes are 46% off; 2 of 2 go the right way. This missed our marks. A remanent value counts only the part of a film that is polar and switches."], "members": [{"member": "in quasi-random arrangement 1", "r²SCAN+rVV10": 48.0, "r²SCAN": 46.2, "PBEsol": 48.8, "LDA": 50.2}, {"member": "in quasi-random arrangement 2", "r²SCAN+rVV10": 46.0, "r²SCAN": 44.5, "PBEsol": 46.9, "LDA": 47.8}, {"member": "in quasi-random arrangement 3", "r²SCAN+rVV10": 48.0, "r²SCAN": 46.3, "PBEsol": 48.9, "LDA": 50.3}, {"member": "filling adjacent cation planes in turn, normal to the polar phase's b axis", "r²SCAN+rVV10": 47.9, "r²SCAN": 46.1, "PBEsol": 48.7, "LDA": 50.2}, {"member": "filling adjacent cation planes in turn, normal to the polar phase's c axis", "r²SCAN+rVV10": 44.8, "r²SCAN": 43.3, "PBEsol": 45.8, "LDA": 46.7}], "agreement": {"margin": 0.3, "all methods": {"on_each_member's_sign": {"agree": 5, "disagree": 0}, "on_each_pair's_order": {"agree": 7, "disagree": 0, "too_close_to_tell": 3}}, "r²SCAN against r²SCAN+rVV10": {"on_each_member's_sign": {"agree": 5, "disagree": 0}, "on_each_pair's_order": {"agree": 7, "disagree": 0, "too_close_to_tell": 3}, "mean_difference": -1.66, "mean_absolute_difference_as_percent_of_the_mean_size": 3.5, "mean_absolute_difference_in_changes_between_members_as_percent_of_their_mean_size": 10.7}, "PBEsol against r²SCAN+rVV10": {"on_each_member's_sign": {"agree": 5, "disagree": 0}, "on_each_pair's_order": {"agree": 7, "disagree": 0, "too_close_to_tell": 3}, "mean_difference": 0.88, "mean_absolute_difference_as_percent_of_the_mean_size": 1.9, "mean_absolute_difference_in_changes_between_members_as_percent_of_their_mean_size": 6.0}, "LDA against r²SCAN+rVV10": {"on_each_member's_sign": {"agree": 5, "disagree": 0}, "on_each_pair's_order": {"agree": 7, "disagree": 0, "too_close_to_tell": 3}, "mean_difference": 2.1, "mean_absolute_difference_as_percent_of_the_mean_size": 4.5, "mean_absolute_difference_in_changes_between_members_as_percent_of_their_mean_size": 16.7}}}, {"quantity": "the polarisation that reverses across the cation planes, in μC/cm²", "methods_and_checks": ["DFT, from structures that the learned potential PET-MAD proposed. Each semilocal functional has its own relaxations, and any other method is a single point on those of r²SCAN+rVV10. The nearest checks against measurements follow, for r²SCAN+rVV10. The polarisation by the tetragonal route, against spontaneous ones inferred from Y-doped HfO2 films: 12% off on 3 values (mark 20%). This met our marks. That polarisation, against √3 times the remanent one of (111) HfO2 films with Ce, Y or Zr: 2.1 times as large on 5 values (mark 20%); the changes are 46% off; 2 of 2 go the right way. This missed our marks. A remanent value counts only the part of a film that is polar and switches."], "members": [{"member": "in quasi-random arrangement 1", "r²SCAN+rVV10": 66.6, "r²SCAN": 67.9, "PBEsol": 66.5, "LDA": 66.8}, {"member": "in quasi-random arrangement 2", "r²SCAN+rVV10": 68.7, "r²SCAN": 69.7, "PBEsol": 68.5, "LDA": 69.1}, {"member": "in quasi-random arrangement 3", "r²SCAN+rVV10": 68.5, "r²SCAN": 69.6, "PBEsol": 68.1, "LDA": 68.6}, {"member": "filling adjacent cation planes in turn, normal to the polar phase's b axis", "r²SCAN+rVV10": 66.4, "r²SCAN": 67.9, "PBEsol": 66.3, "LDA": 66.4}, {"member": "filling adjacent cation planes in turn, normal to the polar phase's c axis", "r²SCAN+rVV10": 71.1, "r²SCAN": 71.9, "PBEsol": 70.8, "LDA": 72.2}], "agreement": {"margin": 0.3, "all methods": {"on_each_member's_sign": {"agree": 5, "disagree": 0}, "on_each_pair's_order": {"agree": 8, "disagree": 0, "too_close_to_tell": 2}}, "r²SCAN against r²SCAN+rVV10": {"on_each_member's_sign": {"agree": 5, "disagree": 0}, "on_each_pair's_order": {"agree": 8, "disagree": 0, "too_close_to_tell": 2}, "mean_difference": 1.14, "mean_absolute_difference_as_percent_of_the_mean_size": 1.7, "mean_absolute_difference_in_changes_between_members_as_percent_of_their_mean_size": 14.8}, "PBEsol against r²SCAN+rVV10": {"on_each_member's_sign": {"agree": 5, "disagree": 0}, "on_each_pair's_order": {"agree": 8, "disagree": 0, "too_close_to_tell": 2}, "mean_difference": -0.22, "mean_absolute_difference_as_percent_of_the_mean_size": 0.3, "mean_absolute_difference_in_changes_between_members_as_percent_of_their_mean_size": 7.0}, "LDA against r²SCAN+rVV10": {"on_each_member's_sign": {"agree": 5, "disagree": 0}, "on_each_pair's_order": {"agree": 8, "disagree": 0, "too_close_to_tell": 2}, "mean_difference": 0.36, "mean_absolute_difference_as_percent_of_the_mean_size": 0.5, "mean_absolute_difference_in_changes_between_members_as_percent_of_their_mean_size": 21.7}}}]}